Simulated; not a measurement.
{"film": "amorphous In–Ga–Zn oxide (In:Ga:Zn = 1:4:1)", "defect": "one added H", "method": "Plane-wave PAW DFT in VASP 6.6.1, with the potentials In_d, Ga_d_GW, Zn, O and H, at 450 eV, in a periodic amorphous cell of about 72 metal atoms, made self-consistent at the one k-point (¼, ¼, ¼). Each run begins with a rough one in PBEsol, which in a charged cell gives a BRMIX warning, as it starts from neutral atoms. Every run is a single point at a structure that r²SCAN relaxed in our DFT code, in a cell that a learned potential had quenched. A defect's structure is a minimum from a search about one site. It needn't be the lowest there, nor its charge the stable one. The cell has one defect for about 100 O, and a uniform background cancels any charge. Its O are matched to the perfect film's by the least movement, which also names any vacant site, and a distance from the defect is from the nearest of that site and its H. r²SCAN and LAK are meta-GGAs, and HSE06 is a screened hybrid. A quadrupole coupling, as NMR sees it, is C_Q = eQV_zz/h, where V_zz is the largest principal value in size of the electric field gradient at the nucleus, with the atoms at rest and no spin. η is that tensor's asymmetry, from 0 to 1, and near 1 the sign of C_Q means little. Q is 2.85783 for ²H, −25.58 for ¹⁷O, 772 for ¹¹⁵In, 107 for ⁷¹Ga and 122 for ⁶⁷Zn, in mb (Pyykkö, Mol. Phys. 116, 1328, 2018), the last good to 8%. The cores are frozen, so their polarisation is left out. The atoms described are any H, any hydroxyl's O, the nearest metal to any H on metal and, where electrons are trapped, the nearby metal or pair of metals whose spheres gain most s electrons in r²SCAN. Beside an H, those must also match the metals that hold the electrons in our DFT code. If that leaves no O or no metal, the most changed one is added, which is that within 4 Å whose 1s level the defect moves most, up or down. In, Ga and Zn count as bonded to O within 2.65, 2.35 and 2.5 Å, and to H within 2.45, 2.2 and 2.25, and H to O within 1.3.", "film's_making": "The film is modelled by 8 cubic, periodic and stoichiometric cells of 174 atoms, with no surface and no hydrogen of their own. A learned potential cooled each from a melt, at 10 K/ps from 1,900 to 700 K, at no pressure. r²SCAN relaxed the cells to zero pressure, though a cube keeps a shear stress of about 1 GPa, and aged them: it put a vacancy (neutral, and +2) or a proton at each O, or a hydride beside each metal atom, relaxed, undid that and relaxed again, and kept any form that was over 0.04 eV lower with no O–O or metal–metal bond. A wider search can still find lower ones. A sputtered or ALD film isn't made so, and its structure may differ.", "known_errors": "Against PySCF's r²SCAN with all electrons in 11 small molecules, the gradients at In, Ga and Zn were on average 10 to 12% too small with the usual potentials, and 2 to 4% with semicore ones, which free the next s and p shells. With either they were about 4% too small at O, and 3% too large at H. In four cells of amorphous InGaZnO₄, semicore potentials raised In's by 10%, Ga's by 9% and Zn's by 4%. No value here is corrected for that. In five defects' cells with the usual potentials, a cutoff of 600 eV or four k-points moved an element's in r²SCAN by under 1% on average. No larger cell was tried, and no second code has repeated a film.", "lab_check": "Against seven measured couplings of Zn, Ga and O in crystalline oxides and hydroxides, r²SCAN's median miss was 20%, which misses our bar of 15%, LAK's 20% and HSE06's 18%. r²SCAN's were 20 to 26% too small at three Ga, 43% at the one Zn, and up to 17% too large at three O. With semicore potentials, which we tried afterwards, its median miss was 18%. We found none at In or H, or in a film.", "series": "Quadrupole couplings: added H atoms in amorphous In–Ga–Zn oxide (In:Ga:Zn = 1:4:1)", "cell": {"name": "cell 8, site 169", "atoms_with_no_defect": "In12 Ga48 Zn12 O102", "side_Å": 12.8, "film's_density_g/cm³": 5.53}, "charge": "+1", "hydrogen_is": "a hydroxyl", "atoms_within_4_Å_of_the_defect_or_described_below,_by_their_numbers_in_this_cell,_xyz_in_Å": "H 174: 0.00 0.00 0.00; O 125: 0.34 -0.46 0.79; O 130: -0.25 0.02 -1.97; Zn 62: 0.62 0.86 2.14; Ga 57: 1.37 -0.93 -2.02; In 9: -1.11 -1.94 1.45; Ga 23: -1.39 -1.58 -1.99; O 97: -2.64 -0.44 1.12; O 135: 0.36 -2.41 -1.70; O 146: 2.90 -0.46 -1.16; O 165: 1.50 2.43 1.44; O 127: -2.60 1.79 -0.55; O 112: -0.34 2.90 -1.33; Ga 21: -0.60 1.72 -2.71; O 169: -1.27 1.65 2.55; O 118: -2.10 -2.55 -0.42; Ga 58: -2.74 1.47 1.39; Ga 51: 1.00 3.44 -0.07; O 110: 0.40 -3.39 1.13; O 94: -3.08 -0.68 -1.89; O 85: -0.89 -1.28 3.44; Ga 40: 3.61 -1.02 0.49; Ga 29: -3.64 -1.26 -0.20; O 72: 2.65 2.79 -0.85; O 167: 3.65 0.68 1.34; Ga 14: 0.69 -3.86 -0.64", "nuclei": [{"nucleus": "²H of atom 174", "is": "a hydroxyl's H", "neighbours_(and_how_many_O_each_metal_has)": "nearest O at 0.973 and 1.98 Å; its O has Zn at 1.91 Å (4 O), In at 2.18 Å (6 O)", "C_Q_MHz": {"r²SCAN": 0.271, "LAK": 0.271, "HSE06": 0.273}, "η": {"r²SCAN": 0.04, "LAK": 0.04, "HSE06": 0.04}}, {"nucleus": "¹⁷O of atom 125", "is": "a hydroxyl's O", "neighbours_(and_how_many_O_each_metal_has)": "Zn at 1.91 Å (4 O), In at 2.18 Å (6 O); H at 0.973 Å", "from_the_defect_Å": 0.97, "in_the_perfect_film": "Ga at 1.83 Å (4 O), Zn at 1.88 Å (4 O), In at 2.15 Å (6 O)", "moved_from_there_Å": 0.16, "in_the_perfect_film_in_r²SCAN": {"C_Q_MHz": 5.02, "η": 0.5}, "C_Q_MHz": {"r²SCAN": -6.19, "LAK": -6.42, "HSE06": -6.24}, "η": {"r²SCAN": 0.74, "LAK": 0.66, "HSE06": 0.75}}, {"nucleus": "⁷¹Ga of atom 57", "is": "the most changed metal within 4 Å", "neighbours": "O at 1.82, 1.82, 1.88 and 1.91 Å; nearest metal Ga at 2.83 Å", "from_the_defect_Å": 2.61, "in_the_perfect_film": "O at 1.83, 1.83, 1.86 and 1.87 Å; nearest metal Ga at 2.79 Å", "moved_from_there_Å": 1.16, "in_the_perfect_film_in_r²SCAN": {"C_Q_MHz": 16.6, "η": 0.68}, "C_Q_MHz": {"r²SCAN": -21.5, "LAK": -21.4, "HSE06": -22.5}, "η": {"r²SCAN": 0.56, "LAK": 0.56, "HSE06": 0.55}}], "other_atoms_within_4_Å": {"columns": "the atom (and its neighbours), its distance from the defect in Å, C_Q in MHz in the perfect film in r²SCAN, the same here in r²SCAN, LAK and HSE06, and η here in r²SCAN", "rows": ["O 130 (Ga3) 1.98 6.08 4.74 4.48 4.88 0.10", "Zn 62 (4 O) 2.39 20.1 18.0 18.3 18.6 0.84", "In 9 (6 O) 2.67 -58 -65 -65 -68 0.48", "Ga 23 (5 O) 2.89 22.1 16.5 16.5 17.0 0.14", "O 97 (InGa2) 2.90 5.40 5.38 5.04 5.60 0.54", "O 135 (Ga3) 2.97 4.83 5.28 4.94 5.45 0.53", "O 146 (InGa2) 3.15 5.60 5.20 4.80 5.43 0.83", "O 165 (Ga2Zn) 3.19 5.37 5.41 5.20 5.48 0.49", "O 127 (Ga3) 3.20 4.00 4.05 3.90 4.10 0.53", "O 112 (Ga3) 3.21 5.56 5.57 5.28 5.74 0.53", "Ga 21 (4 O) 3.26 -12.9 -12.7 -12.7 -13.2 0.28", "O 169 (InGa2Zn) 3.30 1.73 1.74 1.63 1.86 0.87", "O 118 (InGa3) 3.33 -2.11 -1.91 -1.85 -1.96 0.79", "Ga 58 (5 O) 3.41 13.3 13.6 13.6 14.0 0.29", "Ga 51 (5 O) 3.58 -19.7 -18.6 -18.7 -19.2 0.97", "O 110 (InGa2) 3.60 5.80 6.05 5.68 6.23 0.49", "O 94 (Ga3) 3.68 5.77 5.82 5.45 6.01 0.45", "O 85 (In2Ga2) 3.77 -1.55 -1.54 -1.40 -1.65 0.11", "Ga 40 (4 O) 3.78 25.4 22.5 22.4 23.3 0.32", "Ga 29 (5 O) 3.86 -23.9 -25.9 -26.2 -27.0 0.80", "O 72 (Ga3) 3.94 4.83 4.87 4.48 5.11 0.21", "O 167 (Ga3) 3.95 6.25 6.51 6.22 6.66 0.25", "Ga 14 (4 O) 3.98 11.4 -12.5 -12.4 -12.9 0.38"]}, "run_times": ["r²SCAN ground state, with core levels and field gradients, in VASP, 2 runs (174 to 175 atoms): 561 to 799 s each on 16 vCPUs (AMD EPYC, Intel Xeon).", "LAK ground state, with core levels and field gradients, in VASP (175 atoms): 1,022 s on 16 vCPUs (AMD EPYC).", "HSE06 ground state, with core levels and field gradients, in VASP (175 atoms): 2,766 s on 16 vCPUs (Intel Xeon)."]}